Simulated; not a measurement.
{"material": "amorphous SiO₂/largely crystalline HfO₂ with an oxide layer of Ra", "family": "dipole layers between amorphous silica and largely crystalline hafnia", "design": {"dopant": "Ra", "codopant": null, "share": 50}, "added_cations_1e14_per_cm2": {"Ra": 7.26}, "method": "Learned potentials made this structure. NEP89 quenched the two films, and PET-MAD relaxed them, and then, with every mass set to 25 u, melted the middle of the stack at 5000 K, held it at 3200 K for 4.5 ps, cooled it to 1400 K in 9 ps and then to 100 K, and relaxed it. r²SCAN at 500 eV (PAW, Γ point, dipole correction) then relaxed it for up to 12 steps, towards 0.12 eV/Å. Atoms tagged 0 stayed where the potentials put them, and those tagged 2 moved as one body. The undoped stacks' and crystalline oxides' values were calculated beforehand in the DFT code, with the same PAW files. A threshold shift is the vacuum step of a blank, which is the same stack with a layer of HfO₂, less this stack's.", "check_against_measurements": "This method missed its check: for six elements, differences between mean shifts were 0.32 V off, where 0.25 was allowed and predicting no change gives 0.44. That supports a large change's direction, and not its size. The other quantities are unchecked. No measured shift was compared for Ra.", "limits": "There is no silicon channel, gate metal or fixed charge, and the layer was put at the interface by hand. The potentials have no explicit long-range electrostatics. PET-MAD's energies favour large dipoles more than r²SCAN's do, so it probably exaggerates differences between layers. The slab's free faces can set its gap. The melt's height is fixed by an assumed volume for each oxide, which the added thickness mostly repeats.", "note": "This is one small glass. Its step scatters from glass to glass by 0.6 to 1.2 V, depending on the layer, so only the mean of many is a prediction. A state's shares are as the DFT code divides it among the atoms, and another division would give other shares.", "zero_of_the_shifts": "The blank only adds HfO₂ to HfO₂, which should shift nothing, yet its vacuum step lies 0.26 ± 0.05 V from that of the stack with no layer, for an unknown cause. So the zero of these shifts is unsure by about that much, and those from the blank were mostly more negative than the measured ones.", "threshold_shift_of_all_cells_V": {"mean": -1.057, "standard_error": 0.083, "cells": 127, "mean_from_the_stack_with_no_layer": -0.793}, "r2SCAN": {"vacuum_step_hafnia_less_silica_eV": -1.271, "slab_gap_eV": 4.071, "highest_filled_state_shares": {"O": 0.93, "Si": 0.0, "Hf": 0.05, "Ra": 0.02}, "lowest_empty_state_shares": {"O": 0.53, "Si": 0.01, "Hf": 0.32, "Ra": 0.14}, "threshold_shift_V": -0.024, "largest_force_left_eV_per_angstrom": 0.712, "dopants": {"Ra": {"effective_coordination_number": 6.11, "oxygen_bond_angstrom": 2.789, "share_of_its_oxygens_on_Si": 0.39, "share_of_its_oxygens_on_Hf": 0.66}}, "Si_O_Si_bridges": 43, "oxygens_on_one_Si": 10, "O_O_bonds": 0}, "structure_from_the_learned_potentials": {"cell_angstrom": [10.5, 10.5, 30.0], "elements": "O O Si O O O O Si O O O Si O O O Si O Si Si O O O O O O O Si O Si Si O O O Si O O Si O Si O Si O O O O Si O O Si O Si O O O O Si O O Si O O Si Si O O Si Si O Si Si O O O O Hf O O O O O O O O O Hf Hf O Hf Hf O O Hf O Hf O O O Hf O Hf Hf O O O O O O Hf Hf O O O Hf Hf O O Hf O Hf O O Hf O O O Hf O O O O Hf Hf O Hf O O O Hf O O O O Hf Hf O Ra O O Ra O Ra O O O Ra O Ra Ra Ra Ra", "tags": "1000100110000110010010110010011010101111100110011111001110000100111100112212111222122212111221121121212122212211121212112222122111122211211121211111111111111111", "positions_angstrom": [[6.387, 8.974, 9.858], [10.329, 9.98, 5.392], [3.38, 1.358, 6.096], [6.757, 5.049, 8.289], [1.09, 9.773, 9.758], [6.169, 8.656, 5.592], [4.841, 9.188, 7.774], [2.526, 10.487, 10.434], [7.586, 0.94, 11.784], [3.032, 5.545, 5.167], [8.821, 7.913, 5.468], [7.364, 7.682, 6.136], [7.902, 3.769, 6.32], [8.517, 7.382, 10.189], [2.988, 1.54, 10.071], [0.332, 0.782, 6.211], [10.494, 8.426, 7.501], [4.213, 2.035, 9.065], [10.331, 9.633, 8.59], [9.469, 2.91, 8.316], [0.812, 4.48, 9.112], [4.723, 3.605, 8.916], [5.754, 5.271, 10.772], [5.396, 0.898, 9.312], [10.488, 4.592, 6.612], [1.016, 7.548, 5.202], [9.936, 3.72, 9.636], [3.54, 8.05, 5.83], [9.413, 3.357, 6.756], [7.64, 3.917, 14.038], [7.847, 9.01, 12.801], [0.295, 0.471, 7.814], [8.384, 6.492, 12.61], [10.304, 8.426, 5.87], [2.338, 7.571, 12.979], [1.853, 0.997, 5.775], [0.908, 6.93, 13.062], [8.065, 7.684, 15.138], [7.346, 0.057, 13.211], [0.613, 3.517, 15.844], [8.574, 7.777, 13.661], [9.912, 2.078, 5.888], [6.963, 6.157, 5.832], [9.568, 2.499, 10.76], [9.1, 4.913, 10.373], [3.625, 4.202, 5.933], [1.872, 6.428, 7.333], [2.262, 0.045, 12.0], [7.76, 8.4, 9.213], [3.779, 9.48, 10.111], [6.073, 4.305, 9.586], [10.243, 8.022, 13.65], [3.558, 1.579, 7.702], [3.666, 2.724, 5.244], [9.218, 4.283, 14.512], [5.118, 9.794, 9.234], [5.931, 0.068, 13.904], [4.324, 0.111, 5.628], [2.386, 6.914, 5.849], [5.187, 4.408, 6.301], [7.48, 7.823, 7.735], [9.183, 6.303, 11.183], [4.714, 9.126, 6.173], [2.556, 3.998, 7.157], [0.238, 6.574, 11.586], [0.044, 4.956, 15.266], [7.942, 2.46, 11.25], [8.636, 0.526, 14.124], [6.7, 4.818, 6.678], [1.29, 4.928, 7.569], [0.887, 5.619, 14.049], [8.86, 9.653, 9.231], [6.401, 5.737, 24.768], [1.151, 8.491, 23.008], [7.445, 3.262, 19.978], [1.143, 5.763, 22.816], [9.595, 4.46, 21.178], [2.974, 8.578, 16.804], [7.714, 10.058, 18.832], [4.655, 8.493, 22.996], [4.654, 0.518, 22.811], [6.402, 0.487, 24.764], [4.376, 6.274, 15.442], [2.899, 5.738, 24.762], [9.904, 9.611, 23.305], [8.15, 1.774, 24.401], [4.694, 9.577, 19.074], [8.15, 7.023, 24.398], [2.93, 10.052, 18.139], [10.266, 7.011, 20.55], [3.564, 0.772, 16.492], [4.651, 1.776, 24.395], [4.65, 3.242, 23.006], [4.737, 0.318, 20.729], [6.416, 4.486, 21.154], [9.901, 8.176, 24.833], [2.846, 9.875, 21.177], [8.171, 0.25, 20.662], [6.399, 8.178, 24.82], [4.477, 6.02, 20.75], [4.651, 7.028, 24.39], [5.883, 7.849, 17.406], [6.399, 2.928, 24.829], [6.382, 1.566, 20.602], [1.147, 3.239, 23.005], [9.898, 5.734, 24.768], [8.157, 8.488, 23.008], [1.972, 1.982, 16.467], [9.896, 4.358, 23.298], [9.898, 2.926, 24.826], [2.766, 3.476, 17.628], [8.242, 7.426, 18.962], [8.414, 6.111, 20.653], [2.898, 4.359, 23.298], [4.353, 5.612, 18.665], [2.904, 8.177, 24.819], [4.146, 7.004, 17.111], [9.904, 0.485, 24.777], [4.164, 3.468, 18.989], [2.845, 7.09, 20.652], [2.898, 2.927, 24.825], [2.904, 9.61, 23.294], [8.157, 0.512, 22.82], [4.652, 5.763, 22.813], [8.339, 4.828, 19.051], [1.149, 1.774, 24.397], [2.906, 0.486, 24.762], [10.231, 5.917, 16.495], [3.714, 1.508, 19.441], [6.417, 9.583, 21.134], [9.544, 1.972, 15.252], [6.401, 4.359, 23.3], [8.148, 3.234, 23.005], [1.148, 7.025, 24.397], [9.964, 9.791, 21.124], [7.49, 2.7, 15.1], [8.148, 5.762, 22.816], [1.247, 8.3, 20.767], [8.964, 1.916, 20.003], [6.259, 6.955, 20.558], [1.146, 0.516, 22.816], [6.081, 3.221, 18.432], [6.408, 9.611, 23.294], [6.557, 8.431, 19.216], [9.122, 1.216, 16.88], [7.314, 5.672, 16.746], [1.36, 0.902, 17.936], [7.025, 3.014, 10.062], [10.281, 10.393, 12.067], [6.585, 5.041, 14.245], [0.64, 5.129, 18.892], [0.898, 1.068, 14.968], [1.409, 8.945, 18.925], [7.831, 3.405, 12.533], [5.116, 6.537, 12.774], [3.42, 4.211, 20.739], [3.374, 9.724, 14.149], [9.777, 9.036, 17.192], [1.01, 1.72, 20.567], [6.403, 1.0, 16.741]]}, "structure_after_r2SCAN": {"cell_angstrom": [10.5, 10.5, 30.0], "elements": "O O Si O O O O Si O O O Si O O O Si O Si Si O O O O O O O Si O Si Si O O O Si O O Si O Si O Si O O O O Si O O Si O Si O O O O Si O O Si O O Si Si O O Si Si O Si Si O O O O Hf O O O O O O O O O Hf Hf O Hf Hf O O Hf O Hf O O O Hf O Hf Hf O O O O O O Hf Hf O O O Hf Hf O O Hf O Hf O O Hf O O O Hf O O O O Hf Hf O Hf O O O Hf O O O O Hf Hf O Ra O O Ra O Ra O O O Ra O Ra Ra Ra Ra", "tags": "1000100110000110010010110010011010101111100110011111001110000100111100112212111222122212111221121121212122212211121212112222122111122211211121211111111111111111", "positions_angstrom": [[6.368, 9.011, 9.835], [10.329, 9.98, 5.392], [3.38, 1.358, 6.096], [6.757, 5.049, 8.289], [0.998, 9.786, 9.811], [6.169, 8.656, 5.592], [4.841, 9.188, 7.774], [2.45, 10.495, 10.445], [7.502, 1.259, 11.949], [3.032, 5.545, 5.167], [8.821, 7.913, 5.468], [7.364, 7.682, 6.136], [7.902, 3.769, 6.32], [8.609, 7.514, 10.111], [2.929, 1.552, 10.048], [0.332, 0.782, 6.211], [10.494, 8.426, 7.501], [4.185, 2.043, 9.082], [10.331, 9.633, 8.59], [9.469, 2.91, 8.316], [0.778, 4.516, 9.104], [4.723, 3.605, 8.916], [5.614, 5.474, 10.653], [5.363, 0.906, 9.333], [10.488, 4.592, 6.612], [1.016, 7.548, 5.202], [9.863, 3.8, 9.621], [3.54, 8.05, 5.83], [9.413, 3.357, 6.756], [7.308, 4.223, 14.028], [7.595, 9.26, 12.628], [0.295, 0.471, 7.814], [7.969, 6.672, 12.442], [10.304, 8.426, 5.87], [1.925, 7.706, 13.09], [1.853, 0.997, 5.775], [0.512, 7.04, 13.212], [7.517, 7.908, 14.925], [7.147, 0.237, 13.243], [-0.153, 3.81, 15.99], [8.161, 7.961, 13.491], [9.912, 2.078, 5.888], [6.963, 6.157, 5.832], [9.525, 2.674, 10.812], [8.958, 5.028, 10.2], [3.625, 4.202, 5.933], [1.872, 6.428, 7.333], [2.203, 0.067, 12.001], [7.752, 8.487, 9.182], [3.705, 9.507, 10.074], [6.012, 4.401, 9.599], [9.82, 8.161, 13.588], [3.558, 1.579, 7.702], [3.666, 2.724, 5.244], [8.466, 5.146, 14.783], [5.072, 9.803, 9.245], [5.698, 0.274, 13.876], [4.324, 0.111, 5.628], [2.386, 6.914, 5.849], [5.187, 4.408, 6.301], [7.48, 7.823, 7.735], [8.965, 6.343, 11.167], [4.714, 9.126, 6.173], [2.556, 3.998, 7.157], [-0.027, 6.419, 11.768], [-0.574, 5.342, 15.501], [7.927, 2.726, 11.386], [8.386, 0.524, 14.267], [6.7, 4.818, 6.678], [1.29, 4.928, 7.569], [0.462, 5.853, 14.347], [8.807, 9.756, 9.091], [5.534, 6.167, 24.71], [0.284, 8.921, 22.95], [6.721, 3.704, 19.998], [0.276, 6.193, 22.758], [8.68, 4.87, 21.142], [2.116, 8.911, 16.8], [6.86, 10.443, 18.799], [3.788, 8.923, 22.938], [3.787, 0.948, 22.753], [5.534, 0.917, 24.706], [3.853, 6.825, 15.35], [2.032, 6.168, 24.704], [9.037, 10.041, 23.247], [7.282, 2.204, 24.343], [3.85, 10.055, 19.04], [7.283, 7.453, 24.34], [2.177, 10.515, 17.973], [9.438, 7.462, 20.393], [3.031, 1.094, 16.378], [3.784, 2.206, 24.336], [3.783, 3.671, 22.947], [3.915, 0.79, 20.668], [5.548, 4.921, 21.1], [9.034, 8.606, 24.775], [2.027, 10.296, 21.171], [7.324, 0.666, 20.589], [5.532, 8.608, 24.762], [3.619, 6.452, 20.671], [3.784, 7.458, 24.331], [4.954, 8.333, 17.352], [5.532, 3.358, 24.771], [5.59, 2.004, 20.619], [0.28, 3.669, 22.947], [9.031, 6.164, 24.71], [7.29, 8.918, 22.95], [1.575, 2.492, 16.228], [9.029, 4.788, 23.24], [9.031, 3.356, 24.768], [2.444, 4.009, 17.264], [7.331, 7.832, 18.868], [7.542, 6.578, 20.522], [2.03, 4.789, 23.24], [3.735, 6.026, 18.624], [2.037, 8.607, 24.761], [3.315, 7.337, 17.027], [9.037, 0.915, 24.719], [3.532, 3.906, 18.867], [1.96, 7.511, 20.438], [2.031, 3.357, 24.767], [2.037, 10.04, 23.236], [7.29, 0.942, 22.762], [3.785, 6.193, 22.754], [7.514, 5.259, 18.993], [0.282, 2.204, 24.339], [2.038, 0.916, 24.704], [9.816, 6.326, 16.752], [2.922, 2.019, 19.436], [5.557, 10.014, 21.096], [9.091, 2.071, 15.382], [5.534, 4.789, 23.241], [7.28, 3.664, 22.947], [0.281, 7.455, 24.339], [9.097, 10.188, 21.105], [7.28, 2.918, 15.002], [7.281, 6.192, 22.758], [0.388, 8.796, 20.658], [8.179, 2.31, 19.984], [5.414, 7.412, 20.556], [0.279, 0.946, 22.758], [5.416, 3.555, 18.385], [5.54, 10.04, 23.236], [5.679, 8.864, 19.173], [8.581, 1.268, 16.94], [6.513, 6.06, 16.622], [0.827, 1.57, 17.709], [6.938, 3.176, 10.219], [10.214, 10.679, 12.262], [5.914, 4.969, 14.052], [-0.006, 5.396, 19.148], [0.513, 1.553, 14.764], [0.564, 9.695, 18.94], [8.006, 3.747, 12.626], [4.639, 6.66, 12.617], [2.568, 4.667, 20.611], [3.194, 9.81, 14.249], [9.037, 9.09, 17.094], [0.254, 1.989, 20.413], [5.832, 1.314, 16.636]]}, "run_times": ["melt and quench of 2 cells with the learned potential PET-MAD, 64 runs (160 atoms): 1,939 to 7,159 s each on 4 vCPUs (AMD EPYC, Intel Xeon).", "r²SCAN relaxation, 127 runs (160 atoms): 325 to 2,593 s each on 16 vCPUs (AMD EPYC, Intel Xeon).", "HSE06 single point, 4 runs (160 atoms): 514 to 801 s each on 16 vCPUs (AMD EPYC, Intel Xeon)."]}